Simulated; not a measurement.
{"formula": "Ti3CrIn2C2", "space_group": "P3m1", "property": "electric field gradients and quadrupole couplings", "method": {"name": "r²SCAN", "program": "dft", "known_error": "In our tests on 74 crystals, none a known magnet or with a U, 83 quadrupole couplings lay typically 10% from the measured ones, but small ones can be far off, and in four salts with nearly degenerate d orbitals Fe's Mössbauer splittings were mostly 1.6 to 3 times too large."}, "notes": ["The gradients are for atoms at rest. Vzz is the tensor's principal value of largest size. A coupling is the size of eQVzz/h, for the isotope's tabulated quadrupole moment Q (Stone, IAEA, INDC(NDS)-0833, 2021). A site's number counts its element's sites in the structure's order.", "Spin–orbit coupling is left out, which can move the gradients at and beside In. In our tests it moved some heavy elements' by next to nothing, and Bi's in Bi₂Se₃ by over half.", "The gradients are those of the magnetic state, whose order, uneven filling of the orbitals or slight distortion can give a site a gradient or an asymmetry that the structure's symmetry forbids. Where it makes a site's atoms differ, the largest is given. An NQR line leaves out the hyperfine field of that order, which would split it.", "The remaining notes are on the crystal's structure and ground state.", "r²SCAN puts the magnetic metals Cr, Fe and Co too low in energy beside many of their compounds, so one that has been made can seem unstable, most of all where that element is among its competing phases.", "r²SCAN can give a metal moments that are too large, or that the real one lacks, and can choose the wrong order."], "caution": "Some of these results are doubtful; see the notes after them.", "values": {"sites": {"Ti1": {"Vzz_1e21_V_per_m2": 2.81, "asymmetry": 0.0, "isotope": "49Ti", "quadrupole_coupling_size_MHz": 16.8, "highest_NQR_line_MHz": 3.59}, "Ti2": {"Vzz_1e21_V_per_m2": 2.91, "asymmetry": 0.0, "isotope": "49Ti", "quadrupole_coupling_size_MHz": 17.4, "highest_NQR_line_MHz": 3.73}, "Ti3": {"Vzz_1e21_V_per_m2": 2.73, "asymmetry": 0.0, "isotope": "49Ti", "quadrupole_coupling_size_MHz": 16.3, "highest_NQR_line_MHz": 3.49}, "Cr": {"Vzz_1e21_V_per_m2": 1.56, "asymmetry": 0.0, "isotope": "53Cr", "quadrupole_coupling_size_MHz": 5.66, "highest_NQR_line_MHz": 2.83}, "In1": {"Vzz_1e21_V_per_m2": -23.3, "asymmetry": 0.0, "Vzz_axis": "along c", "isotope": "115In", "quadrupole_coupling_size_MHz": 434, "highest_NQR_line_MHz": 72.3}, "In2": {"Vzz_1e21_V_per_m2": -23.5, "asymmetry": 0.0, "Vzz_axis": "along c", "isotope": "115In", "quadrupole_coupling_size_MHz": 440, "highest_NQR_line_MHz": 73.3}, "C1": {"Vzz_1e21_V_per_m2": 0.22, "asymmetry": 0.0}, "C2": {"Vzz_1e21_V_per_m2": 0.22, "asymmetry": 0.0}}}, "structure": {"cell": {"a": 3.117, "c": 13.912}, "sites": [["Ti", "1a", 0, 0, 0], ["Ti", "1a", 0, 0, 0.3483], ["Ti", "1b", "1/3", "2/3", 0.5084], ["Cr", "1b", "1/3", "2/3", 0.8507], ["In", "1a", 0, 0, 0.6832], ["In", "1b", "1/3", "2/3", 0.174], ["C", "1c", "2/3", "1/3", 0.4282], ["C", "1c", "2/3", "1/3", 0.9176]], "relaxed_in": "r²SCAN", "starting_structure": "a calculated one from the Open Quantum Materials Database"}, "ground_state": {"method": "r²SCAN", "program": "dft", "energy_above_hull_meV_per_atom": 70, "magnetic_order": "ferromagnetic", "kind_of_order_is_decided_in_this_method": false}, "notes_on_the_results": {"notes": ["By Löwdin's projections, In1's p orbital along the axis of Vzz holds 1.05 electrons, and the two across it 0.65 each on average; In2's p orbital along the axis of Vzz holds 1.09 electrons, and the two across it 0.66 each on average. These counts move charge from anions to cations, so they compare only between sites with like neighbours, and to about 0.03 electron. In our tests such counts followed large changes of a gradient, but not always those of about 10%.", "At Ti1, Ti2, Ti3, Cr, C1 and C2, a coarser mesh of k-points may change the gradient by up to a quarter, or by 0.04 × 10²¹ V/m² where it is small.", "The remaining notes are on the crystal's structure and ground state.", "The magnetic order is undecided, since the lowest states are too close to rank with confidence."]}, "run_times": {"this_property": ["r²SCAN single point with electric field gradients, 2 runs (8 atoms, spin-polarised): 30 s (2,000 k-points) and 65 s (3,528 k-points) on 16 vCPUs (AMD EPYC).", "r²SCAN single point (8 atoms, 1,024 k-points, spin-polarised): 36 s on 16 vCPUs (Intel Xeon).", "Together these used 35 vCPU-minutes."]}}